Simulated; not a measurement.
{"formula": "CdVO3Cl", "space_group": "Pnma", "property": "orbital make-up of the electronic states", "method": {"name": "r²SCAN, with Löwdin's projections of the states", "program": "our DFT code", "known_error": "In our tests on 61 crystals, our DFT code and VASP agreed within 0.05 eV on a centre and 1 point on a share nine times in ten, but another choice of orbitals often changes a share by 10 to 60% of itself, and typically moves a centre by 0.1 eV, or by 0.3 for an early metal's d and 0.7 for a metal's p."}, "notes": ["Our DFT code projects the states on free atoms' orbitals, made orthogonal by Löwdin's method, and our own script averages over energy, so counts and shares are approximate.", "A shell's centre is the mean energy of the middle 80% of its filled states, over all its element's atoms, and its marks are the means around their 10% and 90% points. Its count includes its share of the bonds, so a formally empty shell has one too.", "What a shell has below the lowest energy that is counted, as in the 2s bands of N, O and F, is left out, so its count can be short.", "In our tests against measurement (in arXiv:1505.05245 and arXiv:2007.11150), r²SCAN put the d states of Zn and Cd 1.6 to 3.2 eV too high.", "Energies are from the valence-band top, and states are counted down to −12 eV, or −17 for Cd 4d. A shell may have gaps between its marks, so its centre is a mean and needn't be a level. Weight in a distant band can pull a mark far out, and the centre too.", "The shares of the highest filled and the lowest empty state are means over any states that are degenerate with them. Those within 0.3 eV can differ, since a flatter band nearby can outweigh that state.", "The rest of the states lies in shells that aren't named, such as most elements' outer s, or in no orbital, as between the atoms. Most metals' empty p shells aren't projected on, so their neighbours' counts and shares take in part of that weight.", "The remaining notes are on the crystal's structure and ground state.", "In our tests on thirteen oxides of pentavalent V, the gap in r²SCAN was from 13% narrower than the measured one to 30% wider, and more often wider."], "structure": {"cell": {"a": 15.822, "b": 3.643, "c": 6.864}, "sites": [["Cd", "4c", 0.1676, 0.25, 0.0769], ["V", "4c", 0.4962, 0.25, 0.8181], ["O", "4c", 0.0088, 0.25, 0.3953], ["O", "4c", 0.0786, 0.25, 0.822], ["O", "4c", 0.4074, 0.25, 0.6819], ["Cl", "4c", 0.2307, 0.25, 0.4401]], "relaxed_in": "r²SCAN", "starting_structure": "a calculated one from the Materials Project"}, "values": {"filled_shells": {"Cd 4d": {"electrons_per_atom": 10.0, "centre_eV": -6.12, "lower_mark_eV": -6.5, "upper_mark_eV": -4.9}, "V 3d": {"electrons_per_atom": 2.9, "centre_eV": -3.04, "lower_mark_eV": -4.7, "upper_mark_eV": -1.4}, "O 2p": {"electrons_per_atom": 4.8, "centre_eV": -2.12, "lower_mark_eV": -4.5, "upper_mark_eV": -0.3}, "Cl 3p": {"electrons_per_atom": 5.7, "centre_eV": -1.23, "lower_mark_eV": -3.4, "upper_mark_eV": -0.3}}, "shares_within_0.3_eV_of_the_valence_band_top_percent": {"O 2p": 64, "Cl 3p": 30, "Cd 4d": 4, "V 3d": 1, "the rest": 1}, "shares_within_0.3_eV_of_the_conduction_band_bottom_percent": {"V 3d": 77, "O 2p": 16, "Cl 3p": 1, "the rest": 6}, "shares_of_the_highest_filled_state_percent": {"O 2p": 77, "Cl 3p": 18, "Cd 4d": 4, "V 3d": 1, "the rest": 1}, "shares_of_the_lowest_empty_state_percent": {"V 3d": 79, "O 2p": 14, "Cl 3p": 1, "the rest": 6}}, "ground_state": {"method": "r²SCAN", "program": "our DFT code", "energy_above_hull_meV_per_atom": 4, "magnetic_order": "none"}, "run_times": {"this_property": ["Our DFT code, r²SCAN single point with density of states (24 atoms, 84 k-points, 480-point k-mesh for the density of states): 45 s on 16 vCPUs (AMD EPYC)."]}}